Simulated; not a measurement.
{"material": "amorphous Si₃N₄", "defect": "S in place of N", "method": "These results are calculated by density functional theory, in the hybrid HSE06 unless a key names another functional. The film is modelled by 6 periodic cells, with no surface, which were chosen from 32 for a low energy, a wide gap and few dangling bonds. First learned NEP potentials quenched them from the melt at about 20 K/ps and a chosen density, with springs against gas molecules, and the learned PET-MAD-S 1.6 annealed those. r²SCAN then aged each by keeping whichever of over 100 local disturbances lowered it, and r²SCAN+rVV10 relaxed it to zero stress. Plain r²SCAN then relaxed its atoms once more. Each site is a random N atom of a cell. The film only relaxes about the defect, and isn't melted or annealed with it, so an impurity that was there during growth may be bonded otherwise. Our plane-wave PAW DFT code relaxed each charge at fixed volume and spin, first in r²SCAN (500 eV) from distorted starts and from the neighbouring charges' structures, and then in HSE06 (450 eV) from the best of those, at Γ. Spin–orbit coupling and zero-point motion are left out. Charged cells have Kumagai and Oba's correction, and vertical levels that of Gake et al., both in our own code, with the film's dielectric constants from perturbation theory in r²SCAN, at Γ in one to three of its cells.", "known_error": "In our tests, mostly on vacancies, H and main-group guests in oxides and nitrides, a site's thermodynamic level in HSE06 moved by 0.05 eV in VASP at the same structures (root mean square), by 0.2 in a cell four times as large, and by 0.2 with 60% more starts, which moved a mean of six sites by 0.1. Most hardly moved, and a few by 1 eV or more. Those starts moved HSE06's vertical levels by 0.4 eV, and formation energies in both HSE06 and r²SCAN by 0.2, apart from two sites in Si₃N₄. Where we compared them, HSE06's gaps of such cells lay from about 1.5 eV under measured ones (SiO₂ and AlN) to about 1 over (Nb₂O₅), so whether a level near an edge is in a real film's gap isn't settled.", "check_against_measurements": "We found no measured level of an identified defect in an amorphous nitride. In HSE06, eleven vertical levels in amorphous oxides were 0.9 eV from measured absorption, photoemission and detrapping energies (root mean square), which misses our bar of 0.6, though an absorption also has the attraction that these leave out. The error in a change was 1.2 eV, against 2.1 for predicting none. HSE06's thermodynamic levels in two silicate glasses failed against redox potentials in melts: under 80% of pairs were in order, and changes were worse than predicting none. A melt compensates each charge and these cells don't, and the errors follow the defect's charge, by about 1 eV for each unit.", "warnings": ["Some of these results are doubtful; see the notes after them."], "definitions": "A level is the Fermi level at which two relaxed charges are equal in energy, whatever barrier lies between them. A vertical level keeps the atoms of its first charge, and has no attraction between electron and hole. Each method's edges are its own highest filled and lowest empty levels of the same cell with nothing added. They can be tail states, and they and the film's own traps can lie on the miscoordinated atoms that a fast quench leaves. U is the level at which a charge gains an electron less that at which it loses one. It is given only at sites where every carrier is on or beside the defect, so its mean needn't be the difference of the mean levels. A carrier counts as spread if under about half of it lies in a sphere of 15 atoms' volume. So small a cell can't hold a shallow, hydrogen-like state. A state with no unpaired electron is spin-restricted. Each method has its own state of each charge, which is the lowest that it found, except that one with a spread carrier has to be 0.7 eV lower to count, and one with a carrier trapped elsewhere 0.5 eV. Charges that weren't tried can be lower, as the film itself can trap further carriers. A bond is any contact within 0.45 Å of the covalent radii's sum that no third atom bridges at over 80°. Formation energies have the Fermi level at the method's own valence edge, and exchange atoms with orthorhombic S₈ and N₂ molecules. They leave out what the glass itself gained, where undoing the defect shows a gain. An atom's spin or share is that in its Voronoi cell.", "charges_tried": ["+2", "+1", "0", "−1"], "site": "6 of 6", "place_angstrom": [1.7, 2.18, 4.42], "bonds_of_the_N_that_was_there_in_r2scan": "Si at 1.69, Si at 1.71, Si at 1.81 Å", "the_host_cells_atoms_by_number_of_bonds_in_r2scan": {"N": {"2": 1, "3": 60, "4": 3}, "Si": {"4": 46, "5": 2}}, "structure_before_relaxing_made_from_the_r2scan_host": {"lattice_angstrom": [[10.866, -0.088, 0.295], [-0.088, 10.494, 0.04], [0.295, 0.04, 10.724]], "positions_angstrom": {"N1": [0.56, 8.47, 8.02], "N2": [6.77, 1.31, 4.65], "N3": [5.46, 4.02, 6.15], "N4": [11.08, 0.32, 6.67], "N5": [6.6, 5.44, 7.87], "N6": [0.58, 2.93, 6.94], "N7": [1.44, 10.17, 0.39], "N8": [7.88, 6.0, 10.3], "N9": [8.5, 2.17, 2.71], "N10": [9.16, 0.1, 4.57], "N11": [7.4, 5.54, 5.11], "N12": [8.8, 4.0, 6.97], "N13": [10.14, 1.67, 0.5], "N14": [2.56, 9.46, 6.2], "N15": [0.53, 8.18, 5.36], "N16": [10.78, 8.97, 2.85], "N17": [2.85, 3.93, 5.92], "N18": [7.27, 5.29, 2.46], "N19": [3.77, 9.6, 8.88], "N20": [6.74, 8.08, 8.52], "N21": [9.9, 2.83, 4.82], "N22": [2.49, 5.02, 10.79], "N23": [3.82, 8.86, 0.98], "N24": [2.73, 0.16, 2.77], "N25": [8.17, 10.1, 2.03], "N26": [4.64, 6.51, 2.17], "N27": [5.17, 9.72, 3.69], "N28": [9.37, 2.07, 8.68], "N29": [5.74, 4.02, 1.01], "N30": [5.74, 1.39, 2.04], "N31": [5.2, 10.49, 7.02], "N32": [3.22, 2.82, 1.86], "N33": [2.08, 2.42, 10.16], "N34": [2.97, 1.57, 7.5], "N35": [4.16, 4.04, 8.75], "N36": [0.48, 3.46, 2.01], "N37": [10.99, 0.88, 2.86], "N38": [0.36, 0.39, 8.91], "N39": [8.87, 3.8, 0.54], "N40": [10.94, 6.4, 10.22], "N41": [3.0, 8.14, 3.52], "N42": [2.31, 6.0, 8.01], "N43": [2.71, 6.46, 5.18], "N44": [4.73, 4.79, 3.91], "N45": [5.19, 7.09, 4.96], "N46": [8.89, 6.88, 6.83], "N47": [2.33, 7.55, 10.11], "N48": [9.02, 7.32, 1.6], "N49": [9.65, 6.61, 4.09], "N50": [7.03, 9.1, 5.88], "N51": [7.68, 1.71, 10.8], "N52": [6.64, 2.66, 8.36], "N53": [9.05, 9.47, 7.54], "N54": [0.88, 6.53, 1.98], "N55": [0.31, 5.39, 5.89], "N56": [9.08, 8.6, 9.98], "N57": [6.46, 8.27, 0.68], "N58": [6.57, 10.36, 9.38], "N59": [4.82, 1.87, 10.21], "N60": [4.96, 6.52, 9.99], "N61": [7.26, 7.85, 3.43], "N62": [4.25, 1.96, 4.33], "N63": [8.2, 1.24, 6.52], "Si64": [0.89, 9.34, 6.56], "Si65": [2.95, 9.13, 10.43], "Si66": [10.32, 6.74, 5.67], "Si67": [1.88, 3.47, 0.88], "Si68": [6.73, 0.32, 6.06], "Si69": [2.07, 5.41, 6.33], "Si70": [3.76, 9.37, 2.68], "Si71": [5.75, 5.49, 5.22], "Si72": [10.85, 1.45, 8.01], "Si73": [4.27, 3.53, 5.05], "Si74": [6.41, 1.53, 9.67], "Si75": [9.79, 2.87, 1.7], "Si76": [5.62, 3.99, 7.84], "Si77": [1.17, 6.35, 0.41], "Si78": [3.48, 2.45, 9.13], "Si79": [1.11, 10.22, 2.11], "Si80": [9.62, 10.22, 3.07], "Si81": [3.46, 5.54, 9.41], "Si82": [9.39, 6.96, 10.65], "Si83": [1.24, 7.14, 8.8], "Si84": [5.44, 9.52, 8.44], "Si85": [6.53, 6.42, 9.26], "Si86": [8.01, 6.3, 3.68], "Si87": [8.48, 1.75, 4.43], "Si88": [5.54, 5.07, 2.37], "Si89": [2.92, 1.78, 3.28], "Si90": [7.44, 4.7, 0.83], "Si91": [7.69, 8.43, 1.91], "Si92": [6.12, 8.46, 4.52], "Si93": [4.84, 7.47, 0.77], "Si94": [11.19, 2.34, 3.77], "Si95": [7.95, 5.44, 6.74], "Si96": [9.18, 2.37, 10.31], "Si97": [10.43, 7.3, 2.68], "Si98": [4.79, 2.54, 1.08], "Si99": [10.35, 3.78, 6.24], "Si100": [3.87, 6.66, 3.83], "Si101": [8.17, 2.56, 7.61], "Si102": [7.41, 8.99, 9.97], "Si103": [7.93, 8.29, 7.11], "Si104": [7.45, 1.14, 1.7], "Si105": [10.16, 9.35, 8.9], "Si106": [2.25, 8.09, 5.03], "Si107": [3.48, 10.44, 7.3], "Si108": [5.49, 0.96, 3.66], "Si109": [2.04, 2.47, 6.17], "Si110": [0.99, 1.05, 10.33], "Si111": [9.46, 0.06, 6.2], "S112": [1.7, 2.18, 4.42]}}, "gap_in_hse06_ev": 3.91, "gap_in_r2scan_ev": 3.02, "levels": [{"charges": "+2/+1", "above_valence_edge_in_hse06_ev": 0.01, "below_conduction_edge_in_hse06_ev": 3.9, "above_valence_edge_in_r2scan_ev": -0.51, "notes_on_hse06": ["Here a carrier lies mainly on the film's atoms beyond the defect's first neighbours at charge +2, in a trap that the film has anyway or that the defect made."]}, {"charges": "+1/0", "above_valence_edge_in_hse06_ev": 2.1, "below_conduction_edge_in_hse06_ev": 1.82, "above_valence_edge_in_r2scan_ev": 1.42}, {"charges": "0/−1", "above_valence_edge_in_hse06_ev": 1.92, "below_conduction_edge_in_hse06_ev": 2.0, "above_valence_edge_in_r2scan_ev": 1.4}, {"charges": "+1/−1", "above_valence_edge_in_hse06_ev": 2.01, "below_conduction_edge_in_hse06_ev": 1.91, "above_valence_edge_in_r2scan_ev": 1.41}], "vertical_levels": [{"from_charge": "+1", "to_charge": "0", "above_valence_edge_in_hse06_ev": 3.55, "below_conduction_edge_in_hse06_ev": 0.36}, {"from_charge": "0", "to_charge": "+1", "above_valence_edge_in_hse06_ev": 0.66, "below_conduction_edge_in_hse06_ev": 3.25}, {"from_charge": "0", "to_charge": "−1", "above_valence_edge_in_hse06_ev": 3.13, "below_conduction_edge_in_hse06_ev": 0.78}, {"from_charge": "−1", "to_charge": "0", "above_valence_edge_in_hse06_ev": 0.51, "below_conduction_edge_in_hse06_ev": 3.41}], "u_by_charge_in_hse06_ev": {"0": -0.18}, "states_in_hse06": [{"charge": "+2", "unpaired_electrons": 1, "carriers": "some trapped elsewhere in the film", "lowest_of_the_charges_tried_at_fermi_levels": "below 0.01 eV", "formation_energy_in_r2scan_ev": 2.51, "correction_included_in_hse06_ev": 0.95, "bonds_of_the_added_S": "Si at 2.11, Si at 2.15, Si at 2.20 Å", "atoms_with_most_spin": [{"atom": "N54", "spin": 0.79, "from_the_added_atom_angstrom": 5.8, "bonds": "Si at 1.69, Si at 1.70 Å"}], "other_minima": [{"uncorrected_energy_over_this_in_hse06_ev": 0.19, "unpaired_electrons": 1}], "unpaired_electrons_tried_in_either_method": [1], "starts": {"HSE06": 3, "r²SCAN": 11}, "largest_force_ev_per_angstrom": 0.005, "relaxed_positions_of_atoms_that_moved_over_0.15_angstrom": {"N24": [2.82, 0.15, 2.59], "N34": [3.06, 1.58, 7.66], "Si89": [3.03, 1.75, 3.11], "Si109": [2.13, 2.54, 6.54], "S112": [1.6, 1.47, 4.68]}}, {"charge": "+1", "unpaired_electrons": 0, "lowest_of_the_charges_tried_at_fermi_levels": "above 0.01 eV and below 2.01 eV", "formation_energy_in_r2scan_ev": 2.01, "correction_included_in_hse06_ev": 0.31, "bonds_of_the_added_S": "Si at 2.11, Si at 2.15, Si at 2.20 Å", "unpaired_electrons_tried_in_either_method": [0], "starts": {"HSE06": 1, "r²SCAN": 7}, "largest_force_ev_per_angstrom": 0.044, "relaxed_positions_of_atoms_that_moved_over_0.15_angstrom": {"N24": [2.8, 0.15, 2.57], "N34": [3.05, 1.58, 7.66], "Si89": [3.02, 1.74, 3.1], "Si109": [2.12, 2.53, 6.53], "S112": [1.6, 1.46, 4.68]}}, {"charge": "0", "unpaired_electrons": 1, "carriers": "on or beside the defect", "formation_energy_in_r2scan_ev": 3.43, "bonds_of_the_added_S": "Si at 2.11, Si at 2.26, Si at 2.27 Å", "shortest_new_or_shortened_unbridged_contacts_between_the_films_cations": ["Si89–Si94 at 2.46 Å"], "atoms_with_most_spin": [{"atom": "S112", "spin": 0.32}, {"atom": "Si89", "spin": 0.19, "from_the_added_atom_angstrom": 2.3, "bonds": "N at 1.73, N at 1.75, N at 1.76, S at 2.27, Si at 2.46 Å"}, {"atom": "Si94", "spin": 0.17, "from_the_added_atom_angstrom": 2.3, "bonds": "N at 1.74, N at 1.80, N at 1.81, S at 2.26, Si at 2.46 Å"}], "unpaired_electrons_tried_in_either_method": [1], "starts": {"HSE06": 1, "r²SCAN": 12}, "largest_force_ev_per_angstrom": 0.035, "relaxed_positions_of_atoms_that_moved_over_0.15_angstrom": {"N4": [10.97, 0.24, 6.83], "N6": [0.58, 2.93, 7.1], "N17": [2.71, 3.86, 5.79], "N21": [10.05, 2.82, 4.79], "N24": [2.8, 0.2, 2.57], "N32": [3.29, 2.92, 1.76], "N34": [3.08, 1.57, 7.68], "N62": [4.23, 2.05, 4.2], "Si89": [2.88, 1.85, 3.1], "Si94": [11.38, 2.34, 3.67], "Si109": [2.11, 2.45, 6.51], "S112": [1.65, 1.19, 4.88]}}, {"charge": "−1", "unpaired_electrons": 0, "carriers": "on or beside the defect", "lowest_of_the_charges_tried_at_fermi_levels": "above 2.01 eV", "formation_energy_in_r2scan_ev": 4.83, "correction_included_in_hse06_ev": 0.09, "bonds_of_the_added_S": "Si at 2.05, Si at 2.32, Si at 2.44 Å", "shortest_new_or_shortened_unbridged_contacts_between_the_films_cations": ["Si89–Si94 at 2.34 Å"], "unpaired_electrons_tried_in_either_method": [0, 2], "starts": {"HSE06": 2, "r²SCAN": 27}, "largest_force_ev_per_angstrom": 0.012, "relaxed_positions_of_atoms_that_moved_over_0.15_angstrom": {"N1": [0.42, 8.36, 8.05], "N4": [10.96, 0.16, 6.8], "N6": [0.63, 2.86, 7.07], "N14": [2.58, 9.03, 6.52], "N17": [2.73, 3.84, 5.82], "N21": [10.17, 2.72, 4.81], "N24": [2.79, 0.23, 2.6], "N32": [3.28, 2.93, 1.77], "N34": [3.15, 1.61, 7.84], "N62": [4.32, 2.18, 4.06], "Si64": [0.87, 9.21, 6.64], "Si78": [3.56, 2.45, 9.3], "Si89": [2.85, 1.9, 3.16], "Si94": [11.45, 2.36, 3.61], "Si109": [2.22, 2.42, 6.6], "S112": [2.41, 0.85, 5.32]}}], "notes_on_the_results": {"warnings": ["In Si₃N₄, in both HSE06 and r²SCAN, a longer search lowered a few sites of defects in place of N by 2 eV or more, as the network rebonded about them, so these formation energies are the least settled."]}}